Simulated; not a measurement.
{"formula": "Sr2Pd3In", "space_group": "P6_3/mmc", "property": "plasma frequency and Fermi velocity", "method": {"name": "r²SCAN", "program": "The DFT code and BoltzTraP2 26.3.1", "known_error": "In our tests on 28 metals, its plasma frequencies missed the measured ones by 13% in the median and were mostly too high, most of all in the magnets Fe and FeSn, at 1.7 and 2.6 times the measured."}, "notes": ["BoltzTraP2 interpolated the bands from 416 irreducible k-points. The sums over the Fermi surface are at 300 K, without spin–orbit coupling. The plasma frequency is Drude's, unscreened. All electrons are taken to have one mean free path λ, which isn't calculated. Correlations that make electrons heavier are left out."], "caution": "The crystal's structure or ground state is in some doubt; see the notes after the results.", "structure": {"cell": {"a": 5.848, "c": 8.87}, "sites": [["Sr", "4f", "1/3", "2/3", 0.0653], ["Pd", "6h", 0.8297, 0.6594, 0.25], ["In", "2a", 0, 0, 0]], "relaxed_in": "r²SCAN", "starting_structure": "a calculated one from the Alexandria database"}, "values": {"plasma_frequency_eV": 3.93, "rms_fermi_velocity_1e5_m_per_s": 5.1, "resistivity_times_mean_free_path_1e-16_ohm_m2": 17.8, "lowest_plasma_frequency_eV": 3.35, "highest_plasma_frequency_eV": 4.89, "resistivity_times_mean_free_path_along_best_axis_1e-16_ohm_m2": 13.1, "resistivity_times_mean_free_path_along_worst_axis_1e-16_ohm_m2": 21.8}, "ground_state": {"method": "r²SCAN", "program": "dft", "energy_above_hull_meV_per_atom": 45, "magnetic_order": "none"}, "notes_on_the_results": {"notes": ["The plasma frequency is 3.35 eV in the ab plane and 4.89 along c, with a root mean square of 3.93. On their own k-mesh, these sums have 0.50 states per eV and atom at the Fermi level.", "The resistivity times λ is 21.8 × 10⁻¹⁶ Ω m² in the ab plane and 13.1 along c, with a harmonic mean of 17.8.", "The remaining notes are on the crystal's structure and ground state.", "Another structure of this formula, one from Alexandria in space group R-3m, lies 25 meV per atom below the crystal."]}, "run_times": {"this_property": ["r²SCAN single point with band energies (12 atoms, 245 k-points, bands at 40 k-points): 48 s on 4 vCPUs (Intel Xeon).", "r²SCAN single point with band energies, 6 runs (12 atoms, 245 k-points): from 10 s (bands at 80 k-points) to 27 s (bands at 320 k-points) on 16 vCPUs, summing to 1.9 min.", "BoltzTraP2, band interpolation and Boltzmann transport, 4 runs (12 atoms, 6 bands): from 7 s (40 irreducible k-points) to 9 s (416 irreducible k-points) on 4 vCPUs (AMD EPYC), summing to 32 s.", "Together these used 35 vCPU-minutes."]}}